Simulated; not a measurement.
{"formula": "AgHgSBr", "space_group": "Pmma", "property": "effective masses", "method": {"name": "r²SCAN+rVV10 without spin–orbit coupling or phonons, as the bare bands' conductivity masses, averaged over each edge's carriers at 300 K", "program": "The DFT code and BoltzTraP2 26.3.1", "known_error": "In our tests against HSE06 with spin–orbit coupling, r²SCAN's mean masses were 8% off for the electrons of 12 semiconductors and 13% off for the holes of nine, which were mostly too light."}, "notes": ["A carrier's mass is the harmonic mean over directions.", "The distance to the next band is the least at one k-point, among the states within 0.1 eV of the edge.", "Spin–orbit coupling on its heavy atoms can change the masses markedly.", "Coordinates of k are in the reciprocal axes of the conventional cell.", "The remaining notes are on the crystal's structure and ground state.", "A real form can lie above another if it is made at high pressure or temperature. DFT can also misrank two forms, as r²SCAN puts rutile above anatase, and hcp Co above bcc.", "r²SCAN+rVV10 puts Cu's and Ag's filled d levels too high, so such a compound's gap is typically 0.6 to 1.1 eV too narrow, and can close."], "caution": "Some of these results are doubtful; see the notes after them.", "values": {"electron_mass_mₑ": 0.32, "electron_masses_by_direction_mₑ": {"along a": 0.25, "along c": 0.34, "along b": 0.42}, "electron_density_of_states_mass_mₑ": 0.33, "effective_density_of_conduction_states_at_300_K_per_cm3": 4.7e+18, "conduction_bottom_at": "Γ", "distance_to_the_next_conduction_band_eV": 0.89, "hole_mass_mₑ": 1.8, "hole_masses_by_direction_mₑ": {"along b": 1.1, "along c": 2.3, "along a": 2.7}, "hole_density_of_states_mass_mₑ": 3.9, "effective_density_of_valence_states_at_300_K_per_cm3": 2e+20, "valence_top_at": "near k = (0.03, 0.21, 0.5)", "distance_to_the_next_valence_band_eV": 0.0}, "structure": {"cell": {"a": 9.209, "b": 4.711, "c": 9.61}, "sites": [["Ag", "4i", 0.0864, 0, 0.2898], ["Hg", "2b", 0, 0.5, 0], ["Hg", "2f", 0.25, 0.5, 0.7277], ["S", "4j", -0.008, 0.5, 0.7521], ["Br", "2e", 0.25, 0, 0.0109], ["Br", "2e", 0.25, 0, 0.5259]], "relaxed_in": "r²SCAN+rVV10", "starting_structure": "a measured one from the Crystallography Open Database"}, "ground_state": {"method": "r²SCAN+rVV10", "program": "dft", "energy_above_hull_meV_per_atom": 10, "magnetic_order": "none"}, "notes_on_the_results": {"notes": ["HSE06 puts the valence top near k = (0.5, 0.18, 0), so the holes' masses may differ from these.", "The remaining notes are on the crystal's structure and ground state.", "The crystal lies 10 meV per atom above another structure of this formula, one from our own calculations in space group Pbam."]}, "run_times": {"this_property": ["r²SCAN+rVV10 single point with band energies, 6 runs (16 atoms, 24 k-points): from 13 s (bands at 36 k-points) to 34 s (bands at 320 k-points) on 16 vCPUs (AMD EPYC), summing to 2.3 min.", "r²SCAN+rVV10 single point with band energies (16 atoms, 24 k-points, bands at 1 k-point): 16 s on 4 vCPUs (AMD EPYC).", "BoltzTraP2, band interpolation and Boltzmann transport (16 atoms, 5 bands, 615 irreducible k-points): 20 s on 4 vCPUs (AMD EPYC).", "Together these used 39 vCPU-minutes."]}}